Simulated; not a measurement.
{"fragment": "SiHCl", "formula": "SiHCl", "face": "tetragonal MoSi₂(110)", "about": "Part of a network of reactions for the thermal atomic layer deposition of MoSi2 on itself. The slab was cut from the crystal at rev-vdW-DF2's lattice (a = 3.215, c = 7.867 Å), and is 6.8 Å thick, with its lowest 50% of atoms held and Mo and Si outermost. In rev-vdW-DF2 its surface energy is 8% above that of the lowest face that was tried, (112), at chemical potentials midway between those of the film's equilibria with its two neighbouring solids. In rev-vdW-DF2's tests of this slab with Cl, CO and an adatom, a finer k-mesh than the energies' moved an energy of adsorption by up to 0.005 eV (0.2%), a wider cell (where the site was the same) by 0.007 eV (0.3%), and more held layers by 0.04 eV (2.1%), where the percentages are of those energies' mean size. The film is taken to be this form of the crystal, though it may grow in another, or be amorphous.", "method": "Plane-wave PAW DFT. rev-vdW-DF2 made the structures and vibrations, from starts that learned potentials proposed, and r²SCAN+rVV10, optB88-vdW and RPBE are single points on those structures. optB88-vdW is close kin to rev-vdW-DF2, so their agreement shows little, and RPBE has no dispersion, so it binds large fragments too weakly. A star marks what is adsorbed. Each fragment is alone in its cell on a clean face, where a film that grows is crowded and rough. Energies are electronic, with no zero-point energy unless they say so. The slab is Mo28Si56, with its lowest 42 atoms held, in a cell of 1.25 nm² by 22.5 Å, with a dipole correction. Its k-mesh is 2×2 shifted for structures and 3×3 for energies, which are extrapolated from a Gaussian smearing of 0.2 eV. Each energy had a search for lower electronic states. rev-vdW-DF2's also tested for a magnet, and the other methods have spin only where it found one. Free molecules and solids were relaxed in rev-vdW-DF2 too, in cells and meshes of their own, and each method has one cutoff for them and the slab. Atoms count as bonded within 1.22 times the sum of their covalent radii plus 0.1 Å, and hollows of different stacking aren't told apart. Wavenumbers are with the slab held still, so by the reduced mass the stretch of a bond to one of its atoms is too low, by up to about half where that atom is much the lighter.", "search": "The learned potential PET-MAD relaxed 40 starts, which were made by docking it at random sites. It then tried 16 changes to the lowest. Another learned potential relaxed 96 more starts. DFT relaxed 5 of the proposed structures.", "known_errors": ["Against 9 binding energies of H, O and small molecules on Ru, Rh and Ir, derived from measurements, the mean absolute error was 0.33 eV (29% of the mean size) in rev-vdW-DF2, 0.49 (43%) in r²SCAN+rVV10, 0.33 (29%) in optB88-vdW and 0.29 (25%) in RPBE. In rev-vdW-DF2, all of them were too strong. RPBE's error is mostly that of NH₃ and two alkanes, which it binds too weakly or not at all. In rev-vdW-DF2, 7 differences between them of over 0.2 eV (0.61 on average) were 25% off, and 100% had the right sign. So rev-vdW-DF2 missed our pass mark (0.2 eV and 25%, with differences under 50% off and 85% right in sign). Trends between faces are barely tested. No measured case had a halogen, a precursor or a large ligand, or was on Mo or a compound.", "A random 75 early fragments were searched again, about three times as hard and from another seed. In rev-vdW-DF2 that found a state over 0.1 eV lower (3% of a mean formation energy) in 6 of them, by at most 0.8 eV. The larger ones among them had had about 50 to 65 starts on PET-MAD, where later ones have 112."], "first_starts_that_became_something_else_on_PET-MAD": {"SiH* + Cl*": 15, "SiCl* + H*": 6}, "formation_energy_eV": {"reaction": "SiH4(g) + HCl(g) → SiHCl* + 2 H2(g)", "rev-vdW-DF2": -1.87, "r²SCAN+rVV10": -1.98, "optB88-vdW": -1.78, "RPBE": -1.28, "range": "0.70 eV, 41% of their mean size (0.20 eV without RPBE)", "signs": "agree"}, "in_rev-vdW-DF2": {"bonded": "Si to 2 Mo and 2 Si; H to 1 Mo", "bonds_to_the_slab_Å": {"Si1–Si(s)": [2.27, 2.27], "Si1–Mo(s)": [2.6, 3.17], "H2–Mo(s)": [1.84]}, "own_bonds_Å": {"Si1–H2": 1.79, "Si1–Cl3": 2.07}, "bader_charge_e": -0.46, "bader_charges_e": {"Si1": 0.73, "H2": -0.45, "Cl3": -0.73}, "work_function_eV": {"clean": 4.45, "with_it": 4.69}, "d_band_centre_of_the_bonded_atoms_when_clean_eV": -0.11, "largest_move_of_a_slab_atom_Å": 0.22, "wavenumbers_cm-1": "51 69 182 239 303 432 577 784 1508", "poses_and_their_eV_above_it_on_the_structures_mesh": [["Si to 2 Mo and 2 Si; H to 1 Mo", 0.0], ["Si to 2 Mo and 2 Si; Cl to 1 Mo", 0.07], ["Si to 1 Mo and 2 Si", 0.27]], "structure_Å": "Si1 0.00 0.00 1.68; H2 -0.35 -1.75 1.80; Cl3 0.04 0.24 3.73; Si(s) 1.53 0.14 0.00; Si(s) -1.37 0.70 0.01; Mo(s) -0.37 -1.92 -0.03; Mo(s) 0.50 2.60 -0.07"}, "doubts": ["Some of these results are doubtful; see the notes after them."], "notes_on_the_results": {"doubts": ["In DFT 1 of its 5 starts didn't stay whole, and the lowest of those became SiH* + Cl*, so this minimum may be a high and short-lived one, whose energy is no guide to how strongly the face binds it."]}, "run_times": ["a search for a fragment's poses with the learned potential PET-MAD (87 atoms): 294 s on 16 vCPUs (Intel Xeon).", "relaxations with a learned potential, and not DFT (87 atoms): 8 s on one shared H100.", "rev-vdW-DF2 relaxation of a slab, 6 runs (84 to 87 atoms): 23 to 343 s each on 16 vCPUs (AMD EPYC, Intel Xeon).", "rev-vdW-DF2 single point on a slab, with a search for lower electronic states, 4 runs (84 to 87 atoms): 35 to 475 s each on 16 vCPUs (AMD EPYC, Intel Xeon).", "r²SCAN+rVV10 single point on a slab, with a search for lower electronic states, 2 runs (84 to 87 atoms): 150 to 251 s each on 16 vCPUs (AMD EPYC, Intel Xeon).", "optB88-vdW single point on a slab, with a search for lower electronic states, 2 runs (84 to 87 atoms): 52 to 63 s each on 16 vCPUs (Intel Xeon).", "RPBE single point on a slab, with a search for lower electronic states, 2 runs (84 to 87 atoms): 27 to 101 s each on 16 vCPUs (AMD EPYC, Intel Xeon).", "rev-vdW-DF2 force constants of an adsorbate by finite differences in the DFT code (87 atoms): 237 s on 16 vCPUs (Intel Xeon)."]}